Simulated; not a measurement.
{"formula": "CaRuO3", "space_group": "R-3c", "property": "magnetic moments under pressure", "method": {"name": "r²SCAN, from cells of slightly less and more volume with the shape and atoms relaxed, at 0 K", "program": "dft", "known_error": "In our tests of r²SCAN on three strongly magnetic metals, the net moment's fall with pressure was within 12% of the measured one in two of them, but three times too small in YFe₂, and in 29 crystals whose d ln m/d ln V was 1 or more, another meta-GGA found no magnetic order in half, and typically differed by a factor of two in the rest."}, "notes": ["The remaining notes are on the crystal's structure and ground state.", "Without a U, r²SCAN can turn an insulating oxide or halide with moments into a metal.", "r²SCAN can give a metal moments that are too large, or that the real one lacks, and can choose the wrong order."], "caution": "Some of these results are doubtful; see the notes after them.", "structure": {"cell": {"a": 5.515, "c": 13.002}, "sites": [["Ca", "6a", 0, 0, 0.25], ["Ru", "6b", 0, 0, 0], ["O", "18e", 0.4154, 0, 0.25]], "relaxed_in": "r²SCAN", "starting_structure": "a calculated one from the Open Quantum Materials Database"}, "values": {"log_moment_slope_with_log_volume": 0.05, "hydrostatic_bulk_modulus_GPa": 190}, "ground_state": {"method": "r²SCAN", "program": "dft", "energy_above_hull_meV_per_atom": 30, "magnetic_order": "ferromagnetic"}, "notes_on_the_results": {"notes": ["With 2% less and more volume (steps of 0.02 in ln V), and the shape and atoms relaxed, in the same magnetic order, the pressure changes by +3.96 and −3.65 GPa, which is a bulk modulus of 190 GPa. Each 1% of volume changes a by 0.23% and c by 0.54%.", "The integral of the spin density's size, which is 0.41 μB per atom, changes by −0.09% when squeezed and by +0.10% when stretched, so d ln m/d ln V is 0.05. The net moment doesn't change.", "Its elastic constants didn't settle whether the structure is mechanically stable, and these results are for it with its symmetry kept.", "The remaining notes are on the crystal's structure and ground state.", "The crystal lies 30 meV per atom above another structure of this formula, a measured one (COD 1533864) in space group Pnma.", "The Ru ions lie on a symmetry axis and, by a rough count from the net moment, may have their d level partly filled, and no run started from a Jahn–Teller distortion that alternates from ion to ion. So r²SCAN could have missed a gap that needs such a distortion, or an order of the orbitals or charges.", "The ground state leaves out spin–orbit coupling, which is strong on Ru, and can change or remove the moments, and with them the order and any gap."]}, "run_times": {"this_property": ["r²SCAN relaxation in a fixed cell, 5 runs (10 atoms, 9×9×9 k-mesh, spin-polarised): from 11 s (1 step) to 21 s (3 steps) on 16 vCPUs (AMD EPYC), summing to 73 s."]}}